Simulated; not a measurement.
{"formula": "C8H10Br3Cu2NO2", "space_group": "P-1", "property": "band gap under pressure", "method": {"name": "r²SCAN+rVV10, from cells of slightly less and more volume with the shape and atoms relaxed, at 0 K", "program": "dft", "known_error": "In our tests of r²SCAN on nine mostly stiff crystals without moments, the gap's dE/d ln V was on average 1.0 eV from the measured one and its dE/dP 7 meV per GPa, though a soft crystal's error per GPa can be many times that."}, "notes": ["Its molecules, chains or layers are only weakly bound to one another, so the modulus, and any slope per GPa, is rough.", "The remaining notes are on the crystal's structure and ground state.", "r²SCAN binds monovalent Cu in halides too weakly against divalent Cu and the metal, by 0.3 to 0.5 eV for each Cu atom in our tests against measurement. So it makes the real CuCl, CuBr and CuI unstable, and halides with less Cu too stable.", "r²SCAN+rVV10 puts Cu's and Ag's filled d levels too high, so such a compound's gap is typically 0.6 to 1.1 eV too narrow, and can close."], "values": {"gap_slope_with_pressure_meV_per_GPa": 64.3, "gap_slope_with_log_volume_eV": -1.01, "least_direct_gap_slope_with_log_volume_eV": -1.28, "hydrostatic_bulk_modulus_GPa": 15.7}, "structure": {"cell": {"a": 7.763, "b": 8.517, "c": 10.116, "alpha": 86.56, "beta": 71.36, "gamma": 79.53}, "sites": [["N", "2i", 0.1463, 0.0196, 0.2588], ["H", "2i", 0.0763, 0.8715, 0.1364], ["H", "2i", 0.1291, 0.7133, 0.5039], ["H", "2i", 0.2035, 0.1767, 0.3807], ["H", "2i", 0.2624, 0.0324, 0.7568], ["H", "2i", 0.2691, 0.2775, 0.6446], ["H", "2i", 0.2932, 0.427, 0.5123], ["H", "2i", 0.3398, 0.4577, 0.6714], ["H", "2i", 0.3807, 0.8521, 0.2569], ["H", "2i", 0.3646, 0.9147, 0.0903], ["H", "2i", 0.4236, 0.0468, 0.1943], ["Cu", "2i", 0.0577, 0.585, 0.068], ["Cu", "2i", 0.3642, 0.4354, 0.0674], ["C", "2i", 0.0215, 0.9608, 0.2179], ["C", "2i", 0.0907, 0.8064, 0.5814], ["C", "2i", 0.0939, 0.1349, 0.3559], ["C", "2i", 0.164, 0.9854, 0.722], ["C", "2i", 0.222, 0.8682, 0.6195], ["C", "2i", 0.3432, 0.9545, 0.1954], ["C", "2i", 0.3459, 0.3712, 0.5947], ["C", "2i", 0.4239, 0.8109, 0.5572], ["O", "2i", 0.4604, 0.6954, 0.465], ["O", "2i", 0.4605, 0.1345, 0.4118], ["Br", "2i", 0.1275, 0.5449, 0.2852], ["Br", "2i", 0.2047, 0.2624, 0.9718], ["Br", "2i", 0.3493, 0.6817, 0.9004]], "relaxed_in": "r²SCAN+rVV10", "starting_structure": "a measured one from the Crystallography Open Database"}, "ground_state": {"method": "r²SCAN+rVV10", "program": "dft", "energy_above_hull_meV_per_atom": 188, "band_gap_eV": 0.24, "magnetic_order": "none"}, "notes_on_the_results": {"notes": ["With 1% less and more volume (steps of 0.01 in ln V), and the shape and atoms relaxed, the pressure changes by +0.16 and −0.15 GPa, which is a bulk modulus of 15.7 GPa. Each 1% of volume changes a by 0.13%, b by 0.42% and c by 0.39%, and the angles too.", "The r²SCAN+rVV10 gap changes by +10 meV when squeezed and by −10 meV when stretched, so dE/d ln V is −1.01 eV and dE/dP is 64.3 meV per GPa.", "The least direct gap changes by +13 meV when squeezed and by −13 meV when stretched, so its dE/d ln V is −1.28 eV and its dE/dP is 81.6 meV per GPa.", "The remaining notes are on the crystal's structure and ground state.", "Its volume ends 7% smaller than in the measured structure from which it began. The calculation leaves out thermal and zero-point expansion."]}, "run_times": {"this_property": ["r²SCAN+rVV10 relaxation in a fixed cell, 11 runs (52 atoms, 75 k-points): from 25 s (2 steps) to 2.5 min (8 steps) on 16 vCPUs, summing to 14 min.", "r²SCAN+rVV10 single point with band energies, 3 runs (52 atoms, 45 k-points): from 31 s (bands at 158 k-points) to 39 s (bands at 152 k-points) on 16 vCPUs (AMD EPYC), summing to 1.7 min.", "Together these used 4.3 vCPU-hours."]}}